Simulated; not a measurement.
{"formula": "C12H8O4", "space_group": "P-1", "property": "Bader charges", "method": {"name": "r²SCAN+rVV10, with Bader's analysis of the density", "program": "our DFT code", "known_error": "In our tests on over 100 crystals, our DFT code's and VASP's mean charges of an element differed by 0.01 e in the median, and by about 0.3 e at most, in perchlorates, where our DFT code's match a calculation with all the electrons."}, "notes": ["Sites are numbered by element in the order of the structure's list, and are given only where an element's atoms differ by 0.05 e or more.", "A Bader charge is not an oxidation state: in a salt it's usually smaller, and in an alloy it also counts how the atoms share the space.", "Our own script averages the atoms' charges, and gives any maximum of the density on a bond between two like atoms of a non-metal or metalloid to those atoms.", "The remaining notes are on the crystal's structure and ground state.", "In a crystal of molecules, the gap in r²SCAN+rVV10 was typically 35 to 45% narrower than by G₀W₀ in our tests."], "caution": "The crystal's structure or ground state is in some doubt; see the notes after the results.", "structure": {"cell": {"a": 3.636, "b": 6.235, "c": 9.678, "alpha": 87.64, "beta": 96.12, "gamma": 93.79}, "sites": [["C", "2i", -0.0643, 0.1024, 0.0137], ["C", "2i", -0.0654, 0.1624, 0.1531], ["C", "2i", 0.189, 0.7625, 0.0993], ["C", "2i", 0.0549, 1.0271, 0.261], ["C", "2i", 0.1845, 0.8256, 0.2339], ["C", "2i", 0.3216, 0.6806, 0.3496], ["H", "2i", -0.1671, 0.3164, 0.1737], ["H", "2i", 0.0537, 1.0729, 0.3675], ["H", "2i", 0.2915, 0.6079, 0.0806], ["H", "2i", 0.3752, 0.6366, 0.5481], ["O", "2i", 0.2672, 0.7414, 0.4737], ["O", "2i", 0.4767, 0.5156, 0.33]], "relaxed_in": "r²SCAN+rVV10", "starting_structure": "a measured one from the Crystallography Open Database"}, "values": {"mean_charges_e": {"C": 0.26, "H": 0.23, "O": -1.24}, "charges_of_unlike_sites_e": {"C1": -0.01, "C2": -0.02, "C3": -0.02, "C4": -0.02, "C5": -0.01, "C6": 1.64, "H1": 0.08, "H2": 0.1, "H3": 0.07, "H4": 0.66}, "mean_basin_volumes_Å3": {"C": 9.3, "H": 5.0, "O": 16.5}}, "ground_state": {"method": "r²SCAN+rVV10", "program": "our DFT code", "energy_above_hull_meV_per_atom": 167, "magnetic_order": "none"}, "notes_on_the_results": {"notes": ["The remaining notes are on the crystal's structure and ground state.", "The crystal's relaxation moved far from the starting structure.", "Its volume ends 7% smaller and its cell's b ends 17% shorter than in the measured structure from which it began. The calculation leaves out thermal and zero-point expansion."]}, "run_times": {"this_property": ["Our DFT code, r²SCAN+rVV10 single point with Bader charges (24 atoms, 180 k-points): 14 s on 16 vCPUs (AMD EPYC)."]}}